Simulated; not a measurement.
{"formula": "Zn2OS", "space_group": "I-42d", "property": "point defect", "of": {"defect": "Zn on S's site"}, "method": {"name": "HSE06 supercell at one k-point, with the atoms held where r²SCAN left them after a search in PBEsol, and corrected for its size", "program": "VASP 6.6.1, with our DFT code for the band gap and the permittivities, and pydefect 0.10.1 for the correction"}, "notes": ["Charges from +2 to −4 were calculated, in a supercell of 64 atoms whose images lie 9.9 Å apart. There, at one mean-value k-point, away from Γ, VASP relaxed 22 defect structures with PBEsol, and then, with r²SCAN, the best at each charge that the defect held. A relaxation stops, often at its first step in the second functional, once it is predicted to gain under 4 meV more in the first or 8 meV in the second, and that gain is counted. One that runs out of steps may have up to 50 meV left. The size correction (after Kumagai and Oba) uses a static permittivity of 9.4 to 9.7 by axis.", "Only the nearest neighbours are listed, so longer bonds may be left out.", "The remaining notes are on the crystal's structure and ground state.", "The gap of an oxide of Zn, Cd, In or tetravalent Sn in r²SCAN is often half the real one."], "caution": "Some of these results are doubtful; see the notes after them.", "values": {"host_band_gap_eV": 2.56, "stable_charges": null, "transition_levels": [{"charges": "+2/0", "above_valence_band_eV": null, "below_conduction_band_eV": null}]}, "structure": {"cell": {"a": 4.958, "c": 9.901}, "sites": [["Zn", "8d", 0.1943, 0.25, 0.125], ["O", "4a", 0, 0, 0], ["S", "4b", 0, 0, 0.5]], "relaxed_in": "r²SCAN", "starting_structure": "a calculated one from the Open Quantum Materials Database"}, "ground_state": {"method": "r²SCAN", "program": "our DFT code", "energy_above_hull_meV_per_atom": 65, "magnetic_order": "none"}, "notes_on_the_results": {"notes": ["VASP then ran HSE06 on three of the defect's structures and on the perfect cell, with the atoms held. Those are the states that were stable in r²SCAN or might become so, and the hybrid hasn't tested any other charge. The valence-band top is the perfect cell's highest level, moved by r²SCAN's step from its k-point to the true top, and the gap of 2.6 eV is HSE06's by our DFT code.", "The study in r²SCAN has these doubts. A separate search, for the crystal's doping limits, found this defect lower, with a formation energy at the valence-band top of −1.75 eV at a charge of +4 and −1.49 eV at +3. So which charges are stable isn't settled, nor is any level or energy that this undercuts. Whether a charge more negative than +1 is stable isn't known, since that turns on an energy that this method can't give. The hybrid ran only on its structures, so a level beside a charge of +4 and +3 isn't settled here either.", "As the Fermi level rises through the gap, the defect's charge seems to go from +2 to 0. (+2/0) isn't settled: at a charge of +1, the search for a trapped electron found only one that has at most a quarter of its orbital on any one atom, and whose depth this method can't give. Such a carrier can still be a small polaron that one atom shares with its neighbours. By r²SCAN or r²SCAN+rVV10, with the self-interaction taken out, most that we examined had over two thirds of their orbital on seven atoms. Whatever that state's energy, the charges +2 and 0 cross 2.12 eV above the valence-band top and 0.44 eV below the conduction-band bottom. The charge of 0 may not be stable at all, since the state at a charge of +1 may lie lower. No negative state was found to be stable in the gap (though the crossing (0/−1) lies only 0.49 eV inside the conduction band).", "Counting from the valence-band top, the study from r²SCAN's energies, in the same gap, has (+2/0) unsettled at 2.05 eV. Not all of that study's levels are settled.", "At a charge of 0, it has 4 Zn at 2.34 to 2.45 Å, where S had 4 Zn at 2.32 Å, and lies 0.4 Å off the site. At a charge of +2, it has 4 Zn at 2.66 Å, where S had 4 Zn at 2.32 Å.", "HSE06 often makes so wide a gap too narrow, by a few tenths of an eV or, in the widest, by over 2 eV, so levels may lie further from one edge or both than is given, and one just inside the true gap may be missed."], "on_the_method": {"known_error": "This sort of defect wasn't checked systematically, but donors' levels deeper than 0.1 eV were 0.3 eV from measured ones on average, and anion vacancies' 0.5 eV."}}, "run_times": {"this_property": ["Our DFT code, r²SCAN single point (8 atoms, 75 k-points): 6 s on 4 vCPUs (Intel Xeon).", "Our DFT code, HSE06 single point with band energies (8 atoms, 75 k-points, bands at 1 k-point): 17 s on 16 vCPUs (AMD EPYC).", "Our DFT code, r²SCAN single point with band energies (8 atoms, 147 k-points, bands at 4 k-points): 8 s on 4 vCPUs (AMD EPYC).", "Our DFT code, r²SCAN DFPT Γ-point phonons, permittivity and Born charges with their ground state (8 atoms, 128 k-points, 432-point k-mesh for the density and further k-points of its own for the field's response): 28 s on 16 vCPUs (AMD EPYC).", "pydefect, finite-size charge corrections, 34 runs: 2 to 5 s each on 4 vCPUs, summing to 84 s.", "Its runs, timed or not, include those on the perfect crystal, and the semilocal search for the defect's structures."]}}